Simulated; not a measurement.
{"formula": "Ta2WSe2S4", "space_group": "P3m1", "property": "magnetic moments under pressure", "method": {"name": "r²SCAN+rVV10, from cells of slightly less and more volume with the shape and atoms relaxed, at 0 K", "program": "dft", "known_error": "In our tests of r²SCAN on three strongly magnetic metals, the net moment's fall with pressure was within 12% of the measured one in two of them, but three times too small in YFe₂, and in 29 crystals whose d ln m/d ln V was 1 or more, another meta-GGA found no magnetic order in half, and typically differed by a factor of two in the rest."}, "notes": ["Its molecules, chains or layers are only weakly bound to one another, so the modulus, and any slope per GPa, is rough.", "The values leave out spin–orbit coupling."], "caution": "Some of these results are doubtful; see the notes after them.", "structure": {"cell": {"a": 3.317, "c": 19.406}, "sites": [["Ta", "1a", 0, 0, 0], ["Ta", "1b", "1/3", "2/3", 0.3176], ["W", "1a", 0, 0, 0.6449], ["Se", "1b", "1/3", "2/3", 0.5594], ["Se", "1b", "1/3", "2/3", 0.7304], ["S", "1a", 0, 0, 0.2374], ["S", "1a", 0, 0, 0.398], ["S", "1b", "1/3", "2/3", 0.0802], ["S", "1b", "1/3", "2/3", 0.9196]], "relaxed_in": "r²SCAN+rVV10", "starting_structure": "a calculated one from the Alexandria database"}, "values": {"log_moment_slope_with_log_volume": 0.67, "hydrostatic_bulk_modulus_GPa": 36.0}, "ground_state": {"method": "r²SCAN+rVV10", "program": "dft", "energy_above_hull_meV_per_atom": 21, "magnetic_order": "ferromagnetic", "kind_of_order_is_decided_in_this_method": false}, "notes_on_the_results": {"notes": ["With 2% less and more volume (steps of 0.02 in ln V), and the shape and atoms relaxed, in the same magnetic order, the pressure changes by +0.82 and −0.62 GPa, which is a bulk modulus of 36.0 GPa. Each 1% of volume changes a by 0.12% and c by 0.77%.", "The integral of the spin density's size, which is 0.15 μB per atom, changes by −1.05% when squeezed and by +1.63% when stretched, so d ln m/d ln V is 0.67. The net moment changes by −0.008 and +0.018 μB per formula unit.", "Its elastic constants didn't settle whether the structure is mechanically stable, and these results are for it with its symmetry kept.", "The remaining notes are on the crystal's structure and ground state.", "The magnetic order is undecided, since the lowest states are too close to rank with confidence. DFT often gives a metal weak moments that the real one lacks, so this one's may not be real."]}, "run_times": {"this_property": ["r²SCAN+rVV10 relaxation in a fixed cell, 5 runs (9 atoms, 450 k-points, spin-polarised): from 22 s (1 step) to 60 s (5 steps) on 16 vCPUs (AMD EPYC), summing to 3.3 min."]}}